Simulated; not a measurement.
{"formula": "V2Te3Se", "space_group": "C2/m", "property": "orbital make-up of the electronic states", "method": {"name": "r²SCAN+rVV10, with Löwdin's projections of the states", "program": "our DFT code", "known_error": "In our tests on 61 crystals, our DFT code and VASP agreed within 0.05 eV on a centre and 1 point on a share nine times in ten, but another choice of orbitals often changes a share by 10 to 60% of itself, and typically moves a centre by 0.1 eV, or by 0.3 for an early metal's d and 0.7 for a metal's p."}, "notes": ["Our DFT code projects the states on free atoms' orbitals, made orthogonal by Löwdin's method, and our own script averages over energy, so counts and shares are approximate.", "A shell's centre is the mean energy of the middle 80% of its filled states, over all its element's atoms, and its marks are the means around their 10% and 90% points. Its count includes its share of the bonds, so a formally empty shell has one too.", "Energies are from the Fermi level, and states are counted down to −17 eV. A shell may have gaps between its marks, so its centre is a mean and needn't be a level. Weight in a distant band can pull a mark far out, and the centre too.", "Densities of states are of both spins, and are converged to about 5%, except beside narrow peaks and in dips. Those at the Fermi level are averaged over about 0.1 eV, so beside a steep edge they take in its tail.", "The rest of the states lies in shells that aren't named, such as most elements' outer s, or in no orbital, as between the atoms. Most metals' empty p shells aren't projected on, so their neighbours' counts and shares take in part of that weight.", "These states are calculated without spin–orbit coupling, which would split Se 4p and Te 5p.", "The remaining notes are on the crystal's structure and ground state.", "Without a U, r²SCAN+rVV10 can turn an insulating sulfide or selenide with moments into a metal, as r²SCAN did GaV₄S₈ in our tests, though most such metals had no gap in HSE06 either.", "r²SCAN+rVV10 can give a metal moments that are too large, or that the real one lacks, and can choose the wrong order.", "r²SCAN's large moments on V made several metals' volumes over 5% too large in our tests."], "caution": "The crystal's structure or ground state is in some doubt; see the notes after the results.", "structure": {"cell": {"a": 14.129, "b": 3.552, "c": 13.078, "beta": 116.79}, "sites": [["V", "4i", 0.2473, 0, 0.3549], ["V", "4i", 0.2435, 0, 0.8491], ["Te", "4i", 0.1316, 0, 0.4802], ["Te", "4i", 0.1364, 0, 0.9807], ["Te", "4i", 0.3954, 0, 0.7822], ["Se", "4i", 0.3754, 0, 0.2756]], "relaxed_in": "r²SCAN+rVV10", "starting_structure": "a calculated one from the Alexandria database"}, "values": {"filled_shells": {"V 3d": {"electrons_per_atom": 3.9, "centre_eV": -1.91, "lower_mark_eV": -4.7, "upper_mark_eV": -0.5}, "Te 5s": {"electrons_per_atom": 1.9, "centre_eV": -11.18, "lower_mark_eV": -12.2, "upper_mark_eV": -8.0}, "Te 5p": {"electrons_per_atom": 4.3, "centre_eV": -2.82, "lower_mark_eV": -4.9, "upper_mark_eV": -0.9}, "Se 4p": {"electrons_per_atom": 4.5, "centre_eV": -3.34, "lower_mark_eV": -4.9, "upper_mark_eV": -1.6}}, "states_at_the_fermi_level_per_eV_per_atom": 0.48, "mean_states_per_eV_per_atom_in_ranges_from_the_fermi_level": {"−1.5 to 0 eV": 0.72, "−0.3 to 0 eV": 0.47, "0 to 0.3 eV": 0.54, "0 to 1.5 eV": 0.66}, "shares_at_the_fermi_level_percent": {"V 3d": 63, "Te 5p": 29, "Se 4p": 5, "Te 5s": 1, "the rest": 2}, "states_at_the_fermi_level_per_eV_per_atom_of_its_element": {"V 3d": 0.89, "Te 5s": 0.008, "Te 5p": 0.28, "Se 4p": 0.15}}, "ground_state": {"method": "r²SCAN+rVV10", "program": "our DFT code", "energy_above_hull_meV_per_atom": 80, "magnetic_order": "ferromagnetic", "kind_of_order_is_decided_in_this_method": false}, "notes_on_the_results": {"notes": ["Within 1.5 eV of the Fermi level the density of states, per eV and atom and averaged over about 0.1 eV, is highest (1.02) at −0.85 eV. Within 1.5 eV of the Fermi level it is lowest (0.42) at +0.55 eV.", "The remaining notes are on the crystal's structure and ground state.", "The magnetic order is undecided, since the lowest states are too close to rank with confidence."]}, "run_times": {"this_property": ["Our DFT code, r²SCAN+rVV10 single point with density of states (12 atoms, 11×11×11 k-mesh, 19×19×19 k-mesh for the density of states, spin-polarised): 8.0 min on 16 vCPUs (AMD EPYC)."]}}